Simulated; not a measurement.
{"subject": "ZnSe with Al on 3.12% of the Zn sites (6.9×10²⁰ cm⁻³)", "series": ["Dopants on 3.12% of the Zn sites of ZnSe (6.9×10²⁰ cm⁻³)", "Al on Zn in ZnSe"], "host": {"name": "ZnSe", "space_group": "F-43m", "conventional_vectors_ang": {"a": [5.667, 0.0, 0.0], "b": [0.0, 5.667, 0.0], "c": [0.0, 0.0, 5.667]}, "about": "Its lattice was relaxed beforehand in our DFT code, with r²SCAN.", "conduction_edge_at": "Γ", "valence_edge_at": "Γ"}, "cell": {"about": "One neutral dopant in a periodic cell with the undoped lattice, so the dopants form an ordered array, all of them substitutional, with no pairs, clusters or compensating defects. It doesn't show whether so much can be dissolved, or how much of it would be active in a real sample. In particular, one neutral dopant can't form a negative DX centre by taking another's electron.", "formula": "Zn31Se32Al", "nearest_dopants_apart_ang": 11.3, "vectors_ang": [[11.333, 0.0, 0.0], [0.0, 11.333, 0.0], [0.0, 0.0, 11.333]]}, "structure": {"method": "r²SCAN in VASP 6.6.1 (our patched build), on a k-mesh of 3×3×3, through Γ, with our own optimiser. PBEsol first relaxed 6 starts with no symmetry in a cell of 64 atoms: the dopant on its site, with its neighbours moved out or in, with a bond broken in either of two ways, and shaken. r²SCAN then relaxed the lowest few there, each with the symmetry that it nearly had, and the best once more with no symmetry and a bond stretched. A form with less symmetry is taken only if it's lower by about 0.03 eV. In r²SCAN, a dopant whose valence differs from the replaced atom's began with a moment, and unless one is given lost it, or was lower without it. A hybrid's own relaxation, which wasn't run, might trap a carrier that this leaves free.", "site": "Zn site, beside 4 Se", "point_group": "-43m", "keeps_the_site's_symmetry": true, "dopant's_move_ang": 0.0, "bonds_ang": ["Se 2.419", "Se 2.419", "Se 2.419", "Se 2.419"], "the_replaced_atom's_bonds_ang": ["Se 2.454", "Se 2.454", "Se 2.454", "Se 2.454"], "atoms_near_the_dopant_ang": ["Al 0.000 0.000 0.000", "Se -1.396 1.396 -1.396", "Se -1.396 -1.396 1.396", "Se 1.396 1.396 1.396", "Se 1.396 -1.396 -1.396", "Zn -0.031 -2.851 -2.851", "Zn -2.851 -0.031 -2.851", "Zn -2.851 -2.851 -0.031", "Zn -0.031 2.851 2.851", "Zn 0.031 2.851 -2.851", "Zn 0.031 -2.851 2.851", "Zn 2.851 -0.031 2.851", "Zn 2.851 0.031 -2.851", "Zn 2.851 2.851 -0.031", "Zn 2.851 -2.851 0.031", "Zn -2.851 0.031 2.851", "Zn -2.851 2.851 0.031"]}, "lattice_strain": {"method": "r²SCAN in VASP 6.6.1 (our patched build): the doped cell's stress, less the undoped cell's and corrected for the plane waves' cutoff and the forces left on its atoms, over the host's stiffness. This is the strain that would free the cell, to first order, averaged over the dopant's orientations. It includes the free carriers' own effect. The bands below are at the undoped lattice, and the gap's further change is the undoped host's under this strain, in r²SCAN.", "known_error": "Against measured lattices, for 17 dopants in Si, Ge, diamond, GaAs, GaSb and two oxides, the median error in the strain over the dopants' density was 0.25 Å³, or 9%, with every sign right, which passed our check. In those oxides, Nb's in SrTiO₃ was 1% too large, and Sn's in In₂O₃ 37% too small. It has no layered host. ", "mean_linear_strain_percent": 0.303, "linear_strain_over_the_dopants'_density_ang3": 4.41, "gap's_further_change_eV": -0.039}, "bands": {"method": "Each method is a self-consistent run in VASP 6.6.1 (our patched build) on the structure above, with a Gaussian smearing of 0.08 eV and no spin–orbit coupling. Our own script unfolds its orbitals by projecting them on the host's Bloch states. A doped cell's band edge is where most of the weight of the host's edge state has gone, so the dopant's own states may lie in the gap beyond it. Where the dopant splits degenerate states, an edge or valley is the mean of those that fold onto one k-point of the cell. Changes are from the same cell with no dopant, and an edge's own shift is against the mean potential at the cores of the host's atoms beyond the dopant's neighbours. A share on an atom is that of the weight within all the atoms' spheres. Carriers count as free where over half of their orbital (or 35%, if that gives a whole number of them) lies on the host's few states nearest the edge, or nearly all on its nearest dozen, and the edge itself holds some. Two filled orbitals that share one such state evenly count as one. The plane waves reach 430 eV, with the PAW files Al_GW, Se_GW and Zn_GW. The undoped host's Fermi surface for that many carriers comes from fine k-meshes of its primitive cell, in the same method, at 0 K, and gives the rigid bands' values. The unfolded band's shift and slope at 2 pairs of k-points then give the values with the dopant, and those with the same carriers in a uniform background in its place. Those points lie away from the array's Bragg planes, on HSE06's surface for the nearest of 0.5, 1, 2 or 3 carriers in the cell. An ordered array also slows an orbital just by mixing in the host's states that it folds nearby, as a random alloy wouldn't. So the slope is divided by that which the same mixture of up to 14 of the nearest would have in the rigid bands. The Fermi level and the edges keep the array's repulsion between those states, except among nearly level ones, whose mean is taken. The optical mass is ne²/ε₀ωp², with ωp unscreened, so a measured plasma edge lies lower by about √ε∞. It has no enhancement by phonons. None of these functionals has the carriers' dynamical screening, which narrows a real doped crystal's gap, and only the hybrid has part of their exchange. The absorption edge is the lowest vertical transition that the carriers don't block, whether or not it's allowed, with no excitons or band tails. The band that holds no carriers is taken to shift as its edge does. The array folds host states near the conduction edge onto each other, and the dopant's self-consistent potential mixes them. The scattering potential is the root-mean-square matrix element between those that first become nearly level, about 1.38 eV from the edge and 0.55 Å⁻¹ apart, times the cell's volume. Where a second band is nearly level at the same wavevector, the mean includes the element with it too, which may be zero by symmetry. In the Born approximation the rate of scattering between them goes as its square. It isn't a mobility, and says nothing of scattering between other states. It's left out where the dopant mixes them strongly with further levels.", "known_error": "The masses missed our check against measured plasma energies: for 10 pairs of host and dopant, HSE06's median error was 32%, and the meta-GGAs' 19 to 34%. In HSE06, Mo in In₂O₃ got no mass, and counts as a miss. P in Ge was within 1%, Sn in In₂O₃ about 10% too light, C in GaAs 45% too heavy, and Nb in SrTiO₃ 65% too light. Two labs' masses for Al in ZnO themselves differ by a factor of 1.8. The rise of the absorption edge, or of the Fermi level over the valence edge, missed our check: for 10 donors in oxides and GaN, HSE06's was always above the measured one, by a median of 0.24 eV, or 82%, and the meta-GGAs' by 0.23 to 0.29 eV. It had the right order in 39 of the 41 pairs of one lab's samples that differ by over 0.05 eV. The gap's narrowing by carriers missed our check: for Si in β-Ga₂O₃ and Zn in GaAs, HSE06 gave only about 12% of that inferred from measurements, and the meta-GGAs about 5%. In our tests on F in ZnO and Al in Si, a cutoff of 620 eV with finer grids moved the meta-GGAs' change of gap, Fermi level and mass by at most 1%. For Al in 54 atoms of Si, a finer k-mesh moved HSE06's by 3%, 1% and under 1%. The array's shape matters. For 147 dopants in two shapes of cell, scaled to one concentration, r²SCAN's change of gap differed by a median of 0.012 eV (28% of it), and for one in ten by over 0.04 eV, or more than its own size. Between two shapes of cell, for 120 donors and acceptors in r²SCAN, the dopant's effect on the Fermi level differed by a median of 0.006 eV (2% of its depth), and for one in ten by over 0.04 eV (9%). Its effect on the mass differed by under 4% of the mass for nine in ten. ", "HSE06, a screened hybrid": {"k_mesh": "2×2×2, shifted off Γ", "spin": "It was run without spin.", "outcome": "Each dopant gives 1 free electron to the host's conduction band, or 6.9×10²⁰ cm⁻³.", "undoped_gap_eV": 2.381, "gap_change_eV": -0.063, "conduction_edge": {"shift_eV": -0.131, "weight_kept_percent": 99, "on_the_dopant_percent": 2.1}, "valence_edge": {"shift_eV": -0.068, "weight_kept_percent": 98, "on_the_dopant_percent": 0.1}, "free_electrons": {"with_the_dopant": {"fermi_level_above_the_conduction_edge_eV": 1.201, "fermi_level_above_the_valence_edge_eV": 3.519, "absorption_edge's_rise_eV": 1.236, "optical_mass_in_electron_masses": 0.368, "unscreened_plasma_energy_eV": 1.6}, "undoped_in_a_uniform_background": {"gap_change_eV": -0.075, "fermi_level_above_the_conduction_edge_eV": 1.217, "absorption_edge's_rise_eV": 1.24, "optical_mass_in_electron_masses": 0.363, "unscreened_plasma_energy_eV": 1.61}, "undoped_with_rigid_bands": {"fermi_level_above_the_conduction_edge_eV": 1.194, "absorption_edge's_rise_eV": 1.292, "optical_mass_in_electron_masses": 0.369, "unscreened_plasma_energy_eV": 1.6}}, "band_at_the_fermi_surface": {"slope_over_the_undoped_band's": 1.0, "at_each_pair_of_k_points": [1.0, 1.0], "with_only_the_seven_nearest_put_down_to_the_array": 1.0, "with_the_array's_own_slowing": 0.99, "weight_kept_percent": 97, "on_the_dopant_percent": 3.0, "mostly_in_its_shell": "s", "on_the_replaced_atom_when_undoped_percent": 1.4}, "scattering_potential_for_electrons_eV_ang3": 48.0}, "r²SCAN, a meta-GGA": {"k_mesh": "6×6×6, shifted off Γ", "spin": "It was run without spin.", "outcome": "Each dopant gives 1 free electron to the host's conduction band, or 6.9×10²⁰ cm⁻³.", "undoped_gap_eV": 1.851, "gap_change_eV": 0.002, "conduction_edge": {"shift_eV": -0.063, "weight_kept_percent": 100, "on_the_dopant_percent": 1.8}, "valence_edge": {"shift_eV": -0.065, "weight_kept_percent": 98, "on_the_dopant_percent": 0.1}, "free_electrons": {"with_the_dopant": {"fermi_level_above_the_conduction_edge_eV": 1.154, "fermi_level_above_the_valence_edge_eV": 3.006, "absorption_edge's_rise_eV": 1.25, "optical_mass_in_electron_masses": 0.393, "unscreened_plasma_energy_eV": 1.55}, "undoped_in_a_uniform_background": {"gap_change_eV": -0.016, "fermi_level_above_the_conduction_edge_eV": 1.167, "absorption_edge's_rise_eV": 1.246, "optical_mass_in_electron_masses": 0.389, "unscreened_plasma_energy_eV": 1.56}, "undoped_with_rigid_bands": {"fermi_level_above_the_conduction_edge_eV": 1.164, "absorption_edge's_rise_eV": 1.258, "optical_mass_in_electron_masses": 0.389, "unscreened_plasma_energy_eV": 1.56}, "rigid_bands'_change_with_spin_orbit_coupling": {"fermi_level's_depth_eV": 0.002, "optical_mass_percent": 0}}, "band_at_the_fermi_surface": {"slope_over_the_undoped_band's": 0.99, "at_each_pair_of_k_points": [0.99, 0.99], "with_only_the_seven_nearest_put_down_to_the_array": 0.99, "with_the_array's_own_slowing": 0.98, "weight_kept_percent": 98, "on_the_dopant_percent": 2.4, "mostly_in_its_shell": "s", "on_the_replaced_atom_when_undoped_percent": 1.4}, "scattering_potential_for_electrons_eV_ang3": 29.0}, "TASK, a meta-GGA made for band gaps": {"k_mesh": "6×6×6, shifted off Γ", "spin": "It was run without spin.", "outcome": "Each dopant gives 1 free electron to the host's conduction band, or 6.9×10²⁰ cm⁻³.", "undoped_gap_eV": 2.813, "gap_change_eV": -0.014, "conduction_edge": {"shift_eV": -0.087, "weight_kept_percent": 100, "on_the_dopant_percent": 1.6}, "valence_edge": {"shift_eV": -0.074, "weight_kept_percent": 97, "on_the_dopant_percent": 0.1}, "free_electrons": {"with_the_dopant": {"fermi_level_above_the_conduction_edge_eV": 1.032, "fermi_level_above_the_valence_edge_eV": 3.831, "absorption_edge's_rise_eV": 1.116, "optical_mass_in_electron_masses": 0.413, "unscreened_plasma_energy_eV": 1.51}, "undoped_in_a_uniform_background": {"gap_change_eV": -0.043, "fermi_level_above_the_conduction_edge_eV": 1.044, "absorption_edge's_rise_eV": 1.099, "optical_mass_in_electron_masses": 0.408, "unscreened_plasma_energy_eV": 1.52}, "undoped_with_rigid_bands": {"fermi_level_above_the_conduction_edge_eV": 1.035, "absorption_edge's_rise_eV": 1.133, "optical_mass_in_electron_masses": 0.411, "unscreened_plasma_energy_eV": 1.52}}, "band_at_the_fermi_surface": {"slope_over_the_undoped_band's": 0.99, "at_each_pair_of_k_points": [0.99, 0.99], "with_only_the_seven_nearest_put_down_to_the_array": 0.99, "with_the_array's_own_slowing": 0.99, "weight_kept_percent": 98, "on_the_dopant_percent": 1.9, "mostly_in_its_shell": "s", "on_the_replaced_atom_when_undoped_percent": 1.5}, "scattering_potential_for_electrons_eV_ang3": 24.0}, "LAK, a meta-GGA made for gaps and bonding": {"k_mesh": "6×6×6, shifted off Γ", "spin": "It was run without spin.", "outcome": "Each dopant gives 1 free electron to the host's conduction band, or 6.9×10²⁰ cm⁻³.", "undoped_gap_eV": 2.323, "gap_change_eV": 0.004, "conduction_edge": {"shift_eV": -0.061, "weight_kept_percent": 99, "on_the_dopant_percent": 2.1}, "valence_edge": {"shift_eV": -0.065, "weight_kept_percent": 97, "on_the_dopant_percent": 0.1}, "free_electrons": {"with_the_dopant": {"fermi_level_above_the_conduction_edge_eV": 1.06, "fermi_level_above_the_valence_edge_eV": 3.387, "absorption_edge's_rise_eV": 1.158, "optical_mass_in_electron_masses": 0.404, "unscreened_plasma_energy_eV": 1.53}, "undoped_in_a_uniform_background": {"gap_change_eV": -0.006, "fermi_level_above_the_conduction_edge_eV": 1.074, "absorption_edge's_rise_eV": 1.162, "optical_mass_in_electron_masses": 0.399, "unscreened_plasma_energy_eV": 1.54}, "undoped_with_rigid_bands": {"fermi_level_above_the_conduction_edge_eV": 1.073, "absorption_edge's_rise_eV": 1.167, "optical_mass_in_electron_masses": 0.398, "unscreened_plasma_energy_eV": 1.54, "states_at_the_fermi_level_per_eV_cm3": 2.2e+21}}, "band_at_the_fermi_surface": {"slope_over_the_undoped_band's": 0.98, "at_each_pair_of_k_points": [0.98, 0.99], "with_only_the_seven_nearest_put_down_to_the_array": 0.98, "with_the_array's_own_slowing": 0.97, "weight_kept_percent": 96, "on_the_dopant_percent": 3.1, "mostly_in_its_shell": "s", "on_the_replaced_atom_when_undoped_percent": 1.4}, "scattering_potential_for_electrons_eV_ang3": 39.0}}, "run_times": ["PBEsol relaxation of a doped cell in VASP, 6 runs (64 atoms): 509 to 1,011 s each on 8 vCPUs (AMD EPYC, Intel Xeon).", "r²SCAN relaxation of a doped cell in VASP, 2 runs (64 atoms): 1,395 to 6,563 s each on 32 vCPUs (AMD EPYC).", "r²SCAN bands of the doped cell in VASP (64 atoms): 1,182 s on 32 vCPUs (AMD EPYC).", "r²SCAN stress of the doped cell in VASP (64 atoms): 1,599 s on 32 vCPUs (AMD EPYC).", "r²SCAN stress of the undoped cell in VASP (64 atoms): 1,134 s on 32 vCPUs (AMD EPYC).", "r²SCAN bands of the undoped cell in VASP (64 atoms): 1,115 s on 32 vCPUs (AMD EPYC).", "r²SCAN bands of the undoped cell with carriers in a uniform background in VASP (64 atoms): 833 s on 32 vCPUs (AMD EPYC).", "TASK bands of the doped cell in VASP (64 atoms): 1,105 s on 32 vCPUs (AMD EPYC).", "TASK bands of the undoped cell in VASP (64 atoms): 1,300 s on 32 vCPUs (AMD EPYC).", "TASK bands of the undoped cell with carriers in a uniform background in VASP (64 atoms): 726 s on 32 vCPUs (AMD EPYC).", "LAK bands of the doped cell in VASP (64 atoms): 784 s on 32 vCPUs (AMD EPYC).", "LAK bands of the undoped cell in VASP (64 atoms): 1,031 s on 32 vCPUs (AMD EPYC).", "LAK bands of the undoped cell with carriers in a uniform background in VASP (64 atoms): 940 s on 32 vCPUs (AMD EPYC).", "HSE06 bands of the doped cell in VASP (64 atoms): 4,861 s on 32 vCPUs (AMD EPYC).", "HSE06 bands of the undoped cell in VASP (64 atoms): 3,588 s on 32 vCPUs (AMD EPYC).", "HSE06 bands of the undoped cell with carriers in a uniform background in VASP (64 atoms): 3,774 s on 32 vCPUs (Intel Xeon)."]}